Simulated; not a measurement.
{"formula": "La2Ir2O7", "space_group": "Fd-3m", "property": "magnetic moments under pressure", "method": {"name": "r²SCAN, from cells of slightly less and more volume with the shape and atoms relaxed, at 0 K", "program": "dft", "known_error": "In our tests of r²SCAN on three strongly magnetic metals, the net moment's fall with pressure was within 12% of the measured one in two of them, but three times too small in YFe₂, and in 29 crystals whose d ln m/d ln V was 1 or more, another meta-GGA found no magnetic order in half, and typically differed by a factor of two in the rest."}, "notes": ["The values leave out spin–orbit coupling.", "The remaining notes are on the crystal's structure and ground state.", "Without a U, r²SCAN can turn an insulating oxide or halide with moments into a metal.", "r²SCAN can give a metal moments that are too large, or that the real one lacks, and can choose the wrong order."], "caution": "Some of these results are doubtful; see the notes after them.", "structure": {"origin_choice": 2, "cell": {"a": 10.495}, "sites": [["La", "16c", 0, 0, 0], ["Ir", "16d", 0.5, 0.5, 0.5], ["O", "8a", 0.125, 0.125, 0.125], ["O", "48f", 0.4214, 0.125, 0.125]], "relaxed_in": "r²SCAN", "starting_structure": "a calculated one from the Alexandria database"}, "values": {"log_moment_slope_with_log_volume": 2.31, "hydrostatic_bulk_modulus_GPa": 200}, "ground_state": {"method": "r²SCAN", "program": "dft", "energy_above_hull_meV_per_atom": 22, "magnetic_order": "antiferromagnetic", "kind_of_order_is_decided_in_this_method": false}, "notes_on_the_results": {"notes": ["With 2% less and more volume (steps of 0.02 in ln V), and the shape and atoms relaxed, in the same magnetic order, the pressure changes by +4.17 and −3.81 GPa, which is a bulk modulus of 200 GPa.", "The integral of the spin density's size, which is 0.13 μB per atom, changes by −5.02% when squeezed and by +4.20% when stretched, so d ln m/d ln V is 2.31.", "Its elastic constants didn't settle whether the structure is mechanically stable, and these results are for it with its symmetry kept.", "The remaining notes are on the crystal's structure and ground state.", "The magnetic order is undecided, since the lowest states are too close to rank with confidence.", "The moments vanish in a run with spin–orbit coupling, so the magnetic order that is given may exist only without it."]}, "run_times": {"this_property": ["r²SCAN relaxation in a fixed cell, 5 runs (44 atoms, 150 k-points, spin-polarised): from 59 s (1 step) to 2.6 min (4 steps) on 16 vCPUs (AMD EPYC), summing to 8.5 min."]}}